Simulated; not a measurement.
{"material": "AuAl₂ on CdS(10-10)", "family": "semiconductors under one contact", "design": {"semiconductor": "CdS", "face": "(10-10)", "contact": "AuAl2"}, "name": "AuAl₂ on CdS(10-10)", "semiconductor": "CdS", "semiconductor_face": "(10-10)", "contact": "AuAl2", "contact_structure": "fluorite type", "contact_space_group": "Fm-3m", "spin": "none, so any magnetic order is left out", "terminating_element": null, "segregated_element": null, "method": "Periodic cells of alternating semiconductor and contact, each with two interfaces and its own orientation of the contact, which takes the strain. The learned potential PET-MAD chose each cell's endings and arrangement. Our DFT code then relaxed all but the semiconductor's middle in r²SCAN (PAW, 480 eV). A barrier joins r²SCAN's Fermi level to the bulk's HSE06 band edges through the electrostatic potential in that middle, with spin–orbit coupling in the valence edge. It and the interface energy are means of the cell's two interfaces. The interface energy is against the bulk semiconductor and the strained contact, whose strain energy is the learned potential's, at the chemical potentials given, which are in the middle of any range that is left free, and against the pure element for any added atoms. That with no reservoir has each cell at the potentials that favour it least, of those that the two crystals allow. A relaxation has settled once its forces are under 0.12 eV/Å and the next step promises under 0.03 eV, or once they are under 0.35 eV/Å and two steps have gained under 0.03 eV.", "check_against_measurements": {"summary": "The calculated electron barriers were compared with 84 published values, for cleanly laid metals and a few silicides on 16 semiconductors, and their difference between two semiconductors under one contact was 0.42 eV off (root mean square), or 0.38 eV without two partly finished cases. Diamond, SiC, GaN and ZnO were then set aside, as their barriers had been 0.6 to 1.2 eV off in separate checks of changing the contact, and on the other eleven it was 0.30 eV off, against 0.58 eV for predicting none, with barriers that were 0.16 eV too low on average, and nearly 0.4 eV on ZnS, ZnTe and CdTe. The difference between two contacts on one III–V crystal was worse than predicting none, and so was that between two nitrides or other such compounds on Si or Ge. On Ge, counting a later comparison, six of the seven contacts that were calculated under 0.35 eV measure 0.49 to 0.60. The ordered alloys, InAs, GaSb, AlSb, AlP, BP, BAs, BeTe, CdSe, the polar faces of CdS, compound contacts on any of these but Si and Ge, hole barriers, interface energies and the effect of changing the face are unchecked.", "properties": {"electron barrier": {"bar": "missed, with an error in a change of 0.42 eV, against a bar of 0.40 and 1.50 for predicting no change, once two partly finished cases are counted", "least_change_taken_as_resolved": "0.45 eV"}}, "failed": {"a barrier's change between two contacts on one III–V crystal": "an error in a change of 0.22 eV, against a bar of 0.40 and 0.17 for predicting no change", "a barrier's change between two nitrides or other such compounds on Si or Ge": "an error in a change of 0.36 eV, against a bar of 0.40 and 0.26 for predicting no change"}}, "notes": ["every interface is clean and at 0 K; the search lets the outer 3 to 4 Å of each crystal mix, which for a reactive metal can take up most or all of the contact, as that may be only 11 Å thick", "the search is short and can miss the lowest arrangement, and the barriers have no image lowering or band bending", "the k-mesh is shifted to leave out the zone's centre, so states at a band's very edge aren't sampled; a negative barrier means that the Fermi level lies in the band, and its size is rough", "VASP supplied the band edges' small steps from the k-mesh to the true extrema, and the spin–orbit shift"], "caution": "Some of these results are doubtful; see the notes after them.", "electron_barrier_eV": -0.02, "hole_barrier_eV": 2.19, "hse06_band_gap_eV": 2.16, "interface_energy_J_per_m2": 0.62, "interface_energy_with_no_reservoir_J_per_m2": 0.96, "values_are": "means over the cells", "cells_without_a_result": 0, "barrier_standard_error_eV": 0.13, "barrier_standard_error_is": "from these cells' scatter", "chemical_potentials_against_the_elements_eV": {"Cd": -0.81, "S": -0.81, "Au": -0.73, "Al": -0.36}, "cells": [{"contact_face": "(311)", "contact_strains_percent": [-1.9, -3.8], "area_angstrom2": 113.1, "formula": "Al55Au28Cd53S57", "electron_barrier_eV": -0.15, "hole_barrier_eV": 2.32, "interface_energy_J_per_m2": 0.64, "rough_electron_barriers_at_the_semiconductors_upper_and_lower_faces_from_the_field_in_its_middle_eV": [-0.23, -0.08], "k_mesh": [4, 2, 1], "largest_force_eV_per_angstrom": 0.062, "relaxation_settled": true, "thickest_mixed_layer_angstrom": 0.8, "contact_atoms": 83, "contact_atoms_over_3.6_angstrom_from_the_semiconductors": 54, "structure_from_the_learned_potential": {"lattice_angstrom": [[8.341, 0.0, 0.0], [0.0, 13.555, 0.0], [2.179, -2.642, 38.326]], "species": ["Al", "Al", "Al", "Al", "Au", "Au", "Au", "Au", "Al", "Al", "Al", "Al", "Al", "Al", "Al", "Al", "Au", "Au", "Au", "Au", "Al", "Al", "Al", "S", "S", "S", "Cd", "Cd", "S", "Cd", "S", "Cd", "S", "S", "S", "Cd", "Cd", "Cd", "S", "S", "Cd", "Cd", "S", "S", "Cd", "Cd", "S", "S", "Cd", "Cd", "S", "S", "Cd", "Cd", "Cd", "S", "Cd", "S", "Cd", "S", "Cd", "S", "Cd", "S", "Cd", "S", "Cd", "S", "Cd", "S", "Cd", "S", "Cd", "S", "Cd", "S", "Cd", "S", "Cd", "S", "Cd", "S", "Cd", "S", "Cd", "S", "Cd", "S", "Cd", "S", "Cd", "S", "Cd", "S", "Cd", "S", "Cd", "S", "Cd", "S", "Cd", "S", "Cd", "S", "Cd", "S", "Cd", "S", "Cd", "S", "Cd", "S", "Cd", "S", "Cd", "S", "Cd", "S", "Cd", "Cd", "Cd", "Cd", "S", "S", "S", "S", "Al", "Cd", "Cd", "S", "S", "Au", "S", "S", "S", "Al", "Al", "Al", "Au", "Au", "Au", "Al", "Al", "Al", "Al", "Al", "Al", "Al", "Al", "Au", "Au", "Au", "Au", "Al", "Al", "Al", "Al", "Al", "Al", "Al", "Al", "Au", "Au", "Au", "Au", "Al", "Al", "Al", "Al", "Al", "Al", "Al", "Al", "Au", "Au", "Au", "Au", "Al", "Al", "Al", "Al", "Al", "Al", "Al", "Al", "Au", "Au", "Au", "Au", "Al", "Al", "Al", "Al"], "cartesian_positions_angstrom": [[7.468, 9.842, -17.763], [5.435, 3.1, -17.725], [3.277, 9.872, -17.679], [1.266, 3.123, -17.658], [7.472, 7.36, -17.162], [5.423, 0.615, -17.17], [3.291, 7.379, -17.079], [1.244, 0.621, -17.067], [1.175, 11.64, -16.694], [5.281, 11.652, -16.677], [3.356, 4.854, -16.675], [7.574, 4.821, -16.592], [5.442, 6.669, -15.792], [7.428, 13.489, -15.796], [3.39, 13.483, -15.796], [1.163, 6.634, -15.786], [7.387, 10.965, -15.515], [5.414, 4.133, -15.423], [3.205, 10.945, -15.351], [1.406, 4.101, -15.252], [3.201, 8.481, -14.763], [1.314, 1.671, -14.728], [3.555, 3.466, -13.888], [5.105, 7.677, -13.716], [3.351, 1.053, -13.694], [1.278, 7.618, -13.701], [1.03, 10.384, -13.718], [7.414, 3.622, -13.718], [7.793, 0.834, -13.673], [5.434, 10.514, -13.696], [3.933, 4.092, -11.643], [4.305, 6.641, -11.49], [4.322, 10.993, -11.418], [8.155, 4.264, -11.386], [0.144, 10.877, -11.364], [0.228, 6.774, -11.372], [8.21, 13.377, -11.308], [3.992, 13.492, -11.315], [6.4, 7.531, -10.272], [6.113, 0.821, -10.254], [6.062, 3.375, -10.24], [1.9, 3.357, -10.227], [1.917, 0.806, -10.183], [2.324, 7.55, -10.186], [2.253, 10.103, -10.15], [6.342, 10.073, -10.143], [6.169, 4.194, -7.85], [2.03, 4.191, -7.841], [6.318, 6.747, -7.832], [6.192, -0.005, -7.818], [2.154, 10.984, -7.787], [6.322, 10.994, -7.798], [2.019, -0.021, -7.756], [2.16, 6.74, -7.758], [4.241, 10.155, -6.587], [4.251, 7.599, -6.626], [4.107, 3.378, -6.593], [4.119, 0.826, -6.625], [0.061, 10.149, -6.591], [0.053, 7.591, -6.639], [-0.068, 3.397, -6.612], [-0.072, 0.839, -6.625], [0.0, 0.003, -4.214], [0.0, 11.004, -4.214], [0.0, 6.781, -4.214], [0.0, 4.226, -4.214], [4.17, 0.003, -4.214], [4.17, 11.004, -4.214], [4.17, 6.781, -4.214], [4.17, 4.226, -4.214], [6.256, 10.169, -3.01], [6.256, 7.615, -3.01], [6.256, 3.392, -3.01], [6.256, 0.837, -3.01], [2.085, 10.169, -3.01], [2.085, 7.615, -3.01], [2.085, 3.392, -3.01], [2.085, 0.837, -3.01], [2.085, 0.003, -0.602], [2.085, 11.004, -0.602], [2.085, 6.781, -0.602], [2.085, 4.226, -0.602], [6.256, 0.003, -0.602], [6.256, 11.004, -0.602], [6.256, 6.781, -0.602], [6.256, 4.226, -0.602], [0.0, 10.169, 0.602], [0.0, 7.615, 0.602], [0.0, 3.392, 0.602], [0.0, 0.837, 0.602], [4.17, 10.169, 0.602], [4.17, 7.615, 0.602], [4.17, 3.392, 0.602], [4.17, 0.837, 0.602], [4.17, 0.003, 3.01], [4.17, 11.004, 3.01], [4.17, 6.781, 3.01], [4.17, 4.226, 3.01], [0.0, 0.003, 3.01], [0.0, 11.004, 3.01], [0.0, 6.781, 3.01], [0.0, 4.226, 3.01], [2.085, 10.169, 4.214], [2.085, 7.615, 4.214], [2.085, 3.392, 4.214], [2.085, 0.837, 4.214], [6.256, 10.169, 4.214], [6.256, 7.615, 4.214], [6.256, 3.392, 4.214], [6.256, 0.837, 4.214], [6.222, -0.029, 6.561], [6.475, 10.989, 6.603], [6.359, 6.831, 6.644], [6.089, 4.263, 6.652], [1.966, -0.031, 6.559], [2.091, 10.983, 6.632], [2.122, 6.828, 6.625], [1.976, 4.249, 6.651], [4.281, 10.312, 7.582], [4.022, 3.257, 7.7], [8.194, 3.405, 7.708], [8.439, 9.925, 7.83], [8.255, 0.863, 7.762], [4.084, 0.725, 7.742], [4.249, 7.714, 7.843], [0.105, 7.395, 8.004], [4.455, 8.214, 10.092], [7.637, 0.187, 10.121], [3.468, 0.16, 10.137], [4.874, 10.432, 10.104], [0.651, 10.232, 10.324], [1.026, 7.01, 10.413], [3.511, 3.504, 10.356], [7.672, 3.54, 10.365], [6.391, 7.224, 10.925], [1.383, 2.627, 11.393], [5.554, 2.613, 11.391], [7.963, 8.749, 11.707], [1.39, 0.207, 11.883], [5.585, 0.182, 11.886], [3.194, 7.203, 11.96], [5.425, 11.197, 12.225], [1.328, 11.263, 12.266], [3.383, 4.726, 12.379], [7.596, 4.693, 12.404], [1.045, 6.501, 13.07], [5.458, 6.537, 13.0], [3.476, 13.048, 13.163], [7.635, 13.021, 13.192], [5.512, 3.965, 13.58], [7.516, 10.484, 13.596], [1.34, 3.899, 13.629], [3.357, 10.539, 13.663], [5.534, 1.393, 14.124], [1.343, 1.357, 14.142], [3.353, 8.093, 14.281], [7.6, 8.055, 14.318], [3.438, 3.231, 15.024], [7.583, 3.208, 15.048], [5.443, 9.941, 15.034], [1.287, 9.941, 15.058], [3.443, 0.703, 15.486], [7.602, 0.684, 15.513], [5.491, 7.394, 15.48], [1.304, 7.4, 15.608], [1.325, 4.89, 16.062], [5.505, 4.895, 16.049], [3.395, 11.73, 15.995], [7.565, 11.7, 15.965], [5.513, 0.038, 16.898], [1.353, 0.05, 16.907], [7.548, 6.758, 16.968], [3.416, 6.773, 16.922], [5.476, 11.08, 17.396], [1.319, 11.089, 17.407], [7.57, 4.25, 17.447], [3.43, 4.268, 17.427], [3.443, 1.758, 17.875], [7.607, 1.742, 17.903], [5.476, 8.556, 17.837], [1.305, 8.568, 17.911], [7.566, 10.444, 18.777], [3.405, 10.443, 18.829], [1.333, 3.648, 18.793], [5.49, 3.636, 18.848], [7.533, 7.919, 19.286], [3.411, 7.902, 19.252], [1.378, 1.144, 19.293], [5.512, 1.11, 19.27], [5.496, 12.154, 19.795], [1.354, 12.176, 19.792], [7.55, 5.381, 19.81], [3.406, 5.372, 19.8]]}, "structure_relaxed_in_r2scan": {"lattice_angstrom": [[8.341, 0.0, 0.0], [0.0, 13.555, 0.0], [2.177, -2.671, 38.324]], "species": ["Al", "Al", "Al", "Al", "Au", "Au", "Au", "Au", "Al", "Al", "Al", "Al", "Al", "Al", "Al", "Al", "Au", "Au", "Au", "Au", "Al", "Al", "Al", "S", "S", "S", "Cd", "Cd", "S", "Cd", "S", "Cd", "S", "S", "S", "Cd", "Cd", "Cd", "S", "S", "Cd", "Cd", "S", "S", "Cd", "Cd", "S", "S", "Cd", "Cd", "S", "S", "Cd", "Cd", "Cd", "S", "Cd", "S", "Cd", "S", "Cd", "S", "Cd", "S", "Cd", "S", "Cd", "S", "Cd", "S", "Cd", "S", "Cd", "S", "Cd", "S", "Cd", "S", "Cd", "S", "Cd", "S", "Cd", "S", "Cd", "S", "Cd", "S", "Cd", "S", "Cd", "S", "Cd", "S", "Cd", "S", "Cd", "S", "Cd", "S", "Cd", "S", "Cd", "S", "Cd", "S", "Cd", "S", "Cd", "S", "Cd", "S", "Cd", "S", "Cd", "S", "Cd", "S", "Cd", "Cd", "Cd", "Cd", "S", "S", "S", "S", "Al", "Cd", "Cd", "S", "S", "Au", "S", "S", "S", "Al", "Al", "Al", "Au", "Au", "Au", "Al", "Al", "Al", "Al", "Al", "Al", "Al", "Al", "Au", "Au", "Au", "Au", "Al", "Al", "Al", "Al", "Al", "Al", "Al", "Al", "Au", "Au", "Au", "Au", "Al", "Al", "Al", "Al", "Al", "Al", "Al", "Al", "Au", "Au", "Au", "Au", "Al", "Al", "Al", "Al", "Al", "Al", "Al", "Al", "Au", "Au", "Au", "Au", "Al", "Al", "Al", "Al"], "cartesian_positions_angstrom": [[7.463, 9.866, -17.745], [5.422, 3.136, -17.771], [3.283, 9.894, -17.712], [1.253, 3.164, -17.746], [7.478, 7.389, -17.181], [5.4, 0.686, -17.143], [3.3, 7.419, -17.095], [1.234, 0.709, -17.045], [1.179, 11.724, -16.703], [5.28, 11.717, -16.67], [3.36, 4.891, -16.746], [7.555, 4.858, -16.64], [5.446, 6.673, -15.826], [7.424, 13.546, -15.806], [3.371, 13.507, -15.816], [1.17, 6.64, -15.829], [7.392, 11.018, -15.501], [5.397, 4.122, -15.448], [3.19, 10.941, -15.352], [1.418, 4.08, -15.298], [3.213, 8.481, -14.735], [1.304, 1.669, -14.663], [3.579, 3.422, -13.893], [5.127, 7.665, -13.72], [3.338, 1.004, -13.672], [1.296, 7.563, -13.713], [0.999, 10.346, -13.744], [7.431, 3.667, -13.756], [7.766, 0.856, -13.65], [5.419, 10.483, -13.724], [3.91, 4.075, -11.624], [4.306, 6.628, -11.524], [4.339, 10.973, -11.387], [8.146, 4.256, -11.368], [0.173, 10.865, -11.332], [0.226, 6.769, -11.409], [8.222, 13.369, -11.336], [4.007, 13.474, -11.335], [6.4, 7.528, -10.267], [6.122, 0.808, -10.234], [6.05, 3.36, -10.272], [1.883, 3.344, -10.239], [1.924, 0.795, -10.17], [2.326, 7.544, -10.187], [2.28, 10.099, -10.155], [6.372, 10.078, -10.164], [6.168, 4.189, -7.85], [2.029, 4.189, -7.829], [6.32, 6.74, -7.854], [6.198, -0.015, -7.826], [2.152, 10.98, -7.769], [6.319, 10.986, -7.787], [2.023, -0.028, -7.77], [2.161, 6.737, -7.785], [4.239, 10.142, -6.601], [4.251, 7.591, -6.616], [4.109, 3.372, -6.61], [4.123, 0.822, -6.612], [0.057, 10.136, -6.606], [0.053, 7.582, -6.628], [-0.071, 3.391, -6.631], [-0.067, 0.835, -6.611], [0.0, 0.003, -4.214], [0.0, 11.004, -4.214], [0.0, 6.781, -4.214], [0.0, 4.226, -4.214], [4.17, 0.003, -4.214], [4.17, 11.004, -4.214], [4.17, 6.781, -4.214], [4.17, 4.226, -4.214], [6.256, 10.169, -3.01], [6.256, 7.615, -3.01], [6.256, 3.392, -3.01], [6.256, 0.837, -3.01], [2.085, 10.169, -3.01], [2.085, 7.615, -3.01], [2.085, 3.392, -3.01], [2.085, 0.837, -3.01], [2.085, 0.003, -0.602], [2.085, 11.004, -0.602], [2.085, 6.781, -0.602], [2.085, 4.226, -0.602], [6.256, 0.003, -0.602], [6.256, 11.004, -0.602], [6.256, 6.781, -0.602], [6.256, 4.226, -0.602], [0.0, 10.169, 0.602], [0.0, 7.615, 0.602], [0.0, 3.392, 0.602], [0.0, 0.837, 0.602], [4.17, 10.169, 0.602], [4.17, 7.615, 0.602], [4.17, 3.392, 0.602], [4.17, 0.837, 0.602], [4.17, 0.003, 3.01], [4.17, 11.004, 3.01], [4.17, 6.781, 3.01], [4.17, 4.226, 3.01], [0.0, 0.003, 3.01], [0.0, 11.004, 3.01], [0.0, 6.781, 3.01], [0.0, 4.226, 3.01], [2.085, 10.169, 4.214], [2.085, 7.615, 4.214], [2.085, 3.392, 4.214], [2.085, 0.837, 4.214], [6.256, 10.169, 4.214], [6.256, 7.615, 4.214], [6.256, 3.392, 4.214], [6.256, 0.837, 4.214], [6.21, -0.023, 6.586], [6.456, 10.997, 6.592], [6.368, 6.826, 6.675], [6.091, 4.26, 6.628], [1.957, -0.023, 6.585], [2.084, 10.993, 6.615], [2.13, 6.828, 6.654], [1.978, 4.253, 6.626], [4.264, 10.322, 7.622], [4.024, 3.296, 7.745], [8.195, 3.43, 7.745], [8.425, 9.934, 7.839], [8.249, 0.88, 7.735], [4.076, 0.754, 7.716], [4.253, 7.72, 7.819], [0.106, 7.408, 7.994], [4.48, 8.15, 10.11], [7.64, 0.144, 10.106], [3.468, 0.148, 10.124], [4.982, 10.367, 10.098], [0.684, 10.237, 10.302], [0.994, 7.025, 10.506], [3.523, 3.552, 10.36], [7.696, 3.592, 10.368], [6.442, 7.204, 10.909], [1.372, 2.622, 11.398], [5.546, 2.616, 11.386], [7.939, 8.789, 11.68], [1.391, 0.194, 11.873], [5.583, 0.18, 11.873], [3.211, 7.194, 11.978], [5.428, 11.164, 12.247], [1.338, 11.233, 12.276], [3.392, 4.727, 12.426], [7.604, 4.706, 12.441], [1.098, 6.494, 13.154], [5.484, 6.559, 13.007], [3.477, 13.011, 13.156], [7.628, 12.977, 13.19], [5.516, 3.943, 13.589], [7.544, 10.454, 13.618], [1.34, 3.884, 13.641], [3.37, 10.521, 13.678], [5.526, 1.379, 14.141], [1.329, 1.35, 14.152], [3.337, 8.072, 14.31], [7.576, 8.017, 14.343], [3.443, 3.215, 15.018], [7.584, 3.187, 15.052], [5.461, 9.947, 15.058], [1.291, 9.945, 15.086], [3.431, 0.668, 15.459], [7.592, 0.651, 15.494], [5.46, 7.409, 15.538], [1.289, 7.422, 15.678], [1.33, 4.899, 16.06], [5.493, 4.897, 16.052], [3.399, 11.696, 16.027], [7.572, 11.679, 16.002], [5.506, 0.02, 16.861], [1.344, 0.048, 16.876], [7.532, 6.778, 17.01], [3.406, 6.767, 16.961], [5.483, 11.07, 17.404], [1.323, 11.1, 17.426], [7.573, 4.274, 17.422], [3.424, 4.26, 17.411], [3.423, 1.764, 17.826], [7.599, 1.765, 17.855], [5.468, 8.564, 17.882], [1.301, 8.594, 17.972], [7.571, 10.476, 18.789], [3.409, 10.462, 18.836], [1.332, 3.66, 18.755], [5.495, 3.647, 18.81], [7.529, 7.954, 19.31], [3.402, 7.93, 19.282], [1.36, 1.158, 19.242], [5.5, 1.119, 19.207], [5.483, 12.166, 19.777], [1.342, 12.191, 19.805], [7.554, 5.4, 19.793], [3.405, 5.386, 19.768]]}}, {"contact_face": "(100)", "contact_strains_percent": [6.3, -1.9], "area_angstrom2": 113.1, "formula": "Al51Au24Cd53S59", "electron_barrier_eV": 0.1, "hole_barrier_eV": 2.06, "interface_energy_J_per_m2": 0.59, "rough_electron_barriers_at_the_semiconductors_upper_and_lower_faces_from_the_field_in_its_middle_eV": [0.0, 0.2], "depth_of_the_deepest_atom_whose_bonding_differs_from_the_bulks_angstrom": 3.5, "k_mesh": [4, 2, 1], "largest_force_eV_per_angstrom": 0.095, "relaxation_settled": true, "thickest_mixed_layer_angstrom": 2.6, "contact_atoms": 75, "contact_atoms_over_3.6_angstrom_from_the_semiconductors": 43, "structure_from_the_learned_potential": {"lattice_angstrom": [[8.341, 0.0, 0.0], [0.0, 13.555, 0.0], [0.377, 0.204, 37.754]], "species": ["Al", "Al", "Al", "Al", "Al", "Al", "Al", "Al", "Al", "Al", "Al", "Al", "Au", "S", "Au", "Au", "Au", "Au", "Au", "Al", "Al", "Al", "Al", "Al", "Cd", "Cd", "S", "Cd", "Al", "S", "S", "S", "S", "S", "S", "S", "S", "Cd", "Cd", "Cd", "Cd", "Cd", "Cd", "Cd", "S", "S", "S", "S", "Cd", "S", "S", "S", "Cd", "S", "Cd", "Cd", "Cd", "Cd", "S", "Cd", "S", "Cd", "S", "Cd", "S", "Cd", "S", "Cd", "S", "Cd", "S", "Cd", "S", "Cd", "S", "Cd", "S", "Cd", "S", "Cd", "S", "Cd", "S", "Cd", "S", "Cd", "S", "Cd", "S", "Cd", "S", "Cd", "S", "Cd", "S", "Cd", "S", "Cd", "S", "Cd", "S", "Cd", "S", "Cd", "S", "Cd", "S", "Cd", "S", "Cd", "S", "Cd", "S", "Cd", "S", "Cd", "S", "Cd", "S", "Cd", "S", "Cd", "Cd", "S", "Cd", "Cd", "S", "S", "S", "Al", "S", "S", "S", "S", "S", "Al", "Cd", "Al", "Al", "Al", "Al", "Al", "Al", "Al", "Cd", "Au", "Au", "Au", "Au", "Au", "Au", "Al", "Al", "Al", "Al", "Al", "Al", "Al", "Al", "Al", "Al", "Al", "Al", "Au", "Au", "Au", "Au", "Au", "Au", "Al", "Al", "Al", "Al", "Al", "Al", "Al", "Al", "Al", "Al", "Al", "Al", "Au", "Au", "Au", "Au", "Au", "Au"], "cartesian_positions_angstrom": [[7.934, 2.934, -17.67], [7.814, 11.495, -17.759], [5.691, 0.391, -17.863], [1.658, 9.474, -17.8], [5.793, 9.444, -17.866], [3.851, 2.851, -17.643], [1.424, 0.39, -17.771], [5.897, 4.997, -17.75], [3.795, 7.222, -17.714], [7.917, 7.16, -17.682], [1.711, 5.122, -17.71], [3.744, 11.7, -17.608], [3.547, 0.497, -16.497], [7.691, 13.594, -16.702], [7.845, 9.378, -16.324], [3.774, 9.438, -16.321], [3.833, 5.078, -16.219], [7.973, 4.981, -16.062], [1.734, 2.942, -15.99], [1.646, 9.747, -15.002], [3.728, 7.312, -14.923], [7.941, 7.293, -14.899], [5.888, 5.026, -14.737], [1.816, 0.466, -14.557], [4.466, 10.917, -14.075], [7.329, 10.829, -13.973], [1.703, 11.765, -13.971], [3.86, 3.346, -13.973], [0.042, 3.415, -14.0], [3.916, 0.821, -13.706], [1.603, 7.718, -13.667], [5.779, 7.096, -13.643], [-0.098, 1.166, -13.534], [0.081, 4.249, -11.774], [4.14, 4.191, -11.499], [8.127, 10.959, -11.402], [4.162, 10.93, -11.448], [8.267, 13.482, -11.26], [0.277, 6.772, -11.327], [4.106, 13.466, -11.311], [4.421, 6.673, -11.174], [6.298, 3.391, -10.37], [1.986, 10.236, -10.347], [2.071, 3.342, -10.265], [6.176, 0.863, -10.181], [2.316, 7.654, -10.166], [6.515, 7.594, -10.153], [2.027, 0.812, -10.157], [6.155, 10.162, -10.086], [6.281, 4.191, -7.929], [2.07, 4.219, -7.881], [2.06, 10.978, -7.881], [6.218, 0.027, -7.768], [6.216, 11.024, -7.73], [2.144, 6.77, -7.764], [2.065, 13.53, -7.749], [6.342, 6.734, -7.739], [4.108, 10.165, -6.601], [4.24, 7.605, -6.619], [4.18, 3.427, -6.641], [4.137, 0.87, -6.6], [-0.0, 10.19, -6.611], [0.068, 7.627, -6.603], [-0.002, 3.398, -6.616], [-0.024, 0.846, -6.609], [0.0, 0.003, -4.214], [0.0, 11.004, -4.214], [0.0, 6.781, -4.214], [0.0, 4.226, -4.214], [4.17, 0.003, -4.214], [4.17, 11.004, -4.214], [4.17, 6.781, -4.214], [4.17, 4.226, -4.214], [6.256, 10.169, -3.01], [6.256, 7.615, -3.01], [6.256, 3.392, -3.01], [6.256, 0.837, -3.01], [2.085, 10.169, -3.01], [2.085, 7.615, -3.01], [2.085, 3.392, -3.01], [2.085, 0.837, -3.01], [2.085, 0.003, -0.602], [2.085, 11.004, -0.602], [2.085, 6.781, -0.602], [2.085, 4.226, -0.602], [6.256, 0.003, -0.602], [6.256, 11.004, -0.602], [6.256, 6.781, -0.602], [6.256, 4.226, -0.602], [0.0, 10.169, 0.602], [0.0, 7.615, 0.602], [0.0, 3.392, 0.602], [0.0, 0.837, 0.602], [4.17, 10.169, 0.602], [4.17, 7.615, 0.602], [4.17, 3.392, 0.602], [4.17, 0.837, 0.602], [4.17, 0.003, 3.01], [4.17, 11.004, 3.01], [4.17, 6.781, 3.01], [4.17, 4.226, 3.01], [0.0, 0.003, 3.01], [0.0, 11.004, 3.01], [0.0, 6.781, 3.01], [0.0, 4.226, 3.01], [2.085, 10.169, 4.214], [2.085, 7.615, 4.214], [2.085, 3.392, 4.214], [2.085, 0.837, 4.214], [6.256, 10.169, 4.214], [6.256, 7.615, 4.214], [6.256, 3.392, 4.214], [6.256, 0.837, 4.214], [6.114, 0.018, 6.614], [6.224, 10.996, 6.627], [6.194, 6.873, 6.659], [6.172, 4.306, 6.582], [2.27, 0.02, 6.592], [2.156, 11.008, 6.62], [2.117, 6.896, 6.685], [2.148, 4.334, 6.566], [4.146, 3.21, 7.593], [8.35, 10.04, 7.507], [0.034, 1.049, 7.456], [-0.0, 3.606, 7.577], [4.176, 10.063, 7.82], [8.307, 7.532, 7.887], [4.174, 0.781, 8.007], [4.177, 7.484, 8.178], [8.183, 0.794, 9.684], [4.065, 4.474, 9.979], [6.681, 12.71, 9.963], [8.309, 4.681, 9.989], [0.506, 10.134, 10.067], [4.429, 10.114, 10.378], [4.337, 7.796, 10.638], [8.141, 7.626, 10.61], [1.957, 0.765, 11.28], [6.113, 4.969, 11.229], [2.05, 5.1, 11.242], [4.0, 2.602, 11.382], [8.188, 2.753, 11.333], [2.391, 9.917, 11.309], [8.21, 11.838, 11.414], [4.671, 13.46, 11.428], [2.22, 7.439, 12.257], [6.111, 7.178, 12.41], [2.123, 12.156, 12.644], [6.102, 2.845, 12.718], [1.934, 2.996, 12.767], [6.299, 11.803, 13.16], [8.326, 7.352, 13.886], [6.232, 9.36, 13.875], [4.133, 7.371, 14.073], [6.187, 5.148, 14.079], [2.063, 5.289, 14.04], [2.092, 9.602, 13.957], [6.147, 0.682, 14.146], [2.028, 0.772, 14.157], [4.036, 11.991, 14.276], [8.186, 2.877, 14.24], [4.052, 2.927, 14.28], [0.185, 11.942, 14.269], [4.076, 0.686, 15.72], [4.145, 9.637, 15.506], [4.108, 5.183, 15.636], [8.276, 0.611, 15.652], [8.338, 9.601, 15.455], [8.314, 5.178, 15.554], [4.129, 2.941, 17.112], [4.054, 11.904, 17.026], [4.142, 7.435, 16.989], [8.324, 2.914, 17.035], [8.264, 11.871, 17.027], [8.324, 7.415, 16.928], [6.2, 0.638, 17.136], [6.24, 9.621, 17.022], [6.235, 5.141, 17.11], [1.997, 0.629, 17.205], [2.045, 9.68, 17.063], [2.019, 5.159, 17.177], [2.0, 11.904, 18.579], [2.048, 7.469, 18.546], [2.037, 2.898, 18.628], [6.141, 11.886, 18.464], [6.252, 7.369, 18.508], [6.274, 2.901, 18.597]]}, "structure_relaxed_in_r2scan": {"lattice_angstrom": [[8.341, 0.0, 0.0], [0.0, 13.555, 0.0], [0.396, 0.189, 37.781]], "species": ["Al", "Al", "Al", "Al", "Al", "Al", "Al", "Al", "Al", "Al", "Al", "Al", "Au", "S", "Au", "Au", "Au", "Au", "Au", "Al", "Al", "Al", "Al", "Al", "Cd", "Cd", "S", "Cd", "Al", "S", "S", "S", "S", "S", "S", "S", "S", "Cd", "Cd", "Cd", "Cd", "Cd", "Cd", "Cd", "S", "S", "S", "S", "Cd", "S", "S", "S", "Cd", "S", "Cd", "Cd", "Cd", "Cd", "S", "Cd", "S", "Cd", "S", "Cd", "S", "Cd", "S", "Cd", "S", "Cd", "S", "Cd", "S", "Cd", "S", "Cd", "S", "Cd", "S", "Cd", "S", "Cd", "S", "Cd", "S", "Cd", "S", "Cd", "S", "Cd", "S", "Cd", "S", "Cd", "S", "Cd", "S", "Cd", "S", "Cd", "S", "Cd", "S", "Cd", "S", "Cd", "S", "Cd", "S", "Cd", "S", "Cd", "S", "Cd", "S", "Cd", "S", "Cd", "S", "Cd", "S", "Cd", "Cd", "S", "Cd", "Cd", "S", "S", "S", "Al", "S", "S", "S", "S", "S", "Al", "Cd", "Al", "Al", "Al", "Al", "Al", "Al", "Al", "Cd", "Au", "Au", "Au", "Au", "Au", "Au", "Al", "Al", "Al", "Al", "Al", "Al", "Al", "Al", "Al", "Al", "Al", "Al", "Au", "Au", "Au", "Au", "Au", "Au", "Al", "Al", "Al", "Al", "Al", "Al", "Al", "Al", "Al", "Al", "Al", "Al", "Au", "Au", "Au", "Au", "Au", "Au"], "cartesian_positions_angstrom": [[7.936, 3.018, -17.728], [7.79, 11.493, -17.774], [5.703, 0.394, -17.866], [1.657, 9.515, -17.844], [5.795, 9.457, -17.874], [3.824, 2.891, -17.674], [1.326, 0.434, -17.733], [5.878, 4.999, -17.782], [3.791, 7.233, -17.752], [7.903, 7.159, -17.731], [1.717, 5.104, -17.755], [3.741, 11.703, -17.664], [3.521, 0.512, -16.58], [7.63, 13.51, -16.632], [7.86, 9.364, -16.351], [3.751, 9.448, -16.352], [3.824, 5.104, -16.227], [7.971, 4.986, -16.073], [1.739, 2.892, -15.939], [1.642, 9.772, -14.988], [3.751, 7.337, -14.938], [7.987, 7.294, -14.92], [5.892, 5.028, -14.697], [1.834, 0.518, -14.533], [4.482, 11.004, -14.15], [7.331, 10.88, -14.016], [1.69, 11.799, -13.971], [3.87, 3.315, -14.019], [0.068, 3.384, -14.001], [3.921, 0.811, -13.641], [1.619, 7.746, -13.654], [5.778, 7.115, -13.638], [-0.098, 1.162, -13.488], [0.074, 4.247, -11.764], [4.126, 4.193, -11.496], [8.142, 10.94, -11.382], [4.162, 10.917, -11.445], [8.272, 13.459, -11.258], [0.297, 6.777, -11.358], [4.094, 13.451, -11.29], [4.447, 6.67, -11.212], [6.286, 3.382, -10.404], [1.999, 10.221, -10.356], [2.066, 3.341, -10.284], [6.178, 0.857, -10.16], [2.337, 7.639, -10.157], [6.533, 7.588, -10.143], [2.018, 0.815, -10.119], [6.15, 10.156, -10.104], [6.278, 4.191, -7.929], [2.065, 4.222, -7.87], [2.063, 10.979, -7.862], [6.22, 0.021, -7.774], [6.216, 11.022, -7.724], [2.154, 6.77, -7.779], [2.066, 13.525, -7.742], [6.35, 6.732, -7.757], [4.113, 10.156, -6.614], [4.249, 7.599, -6.608], [4.179, 3.424, -6.66], [4.141, 0.87, -6.585], [-0.001, 10.182, -6.626], [0.076, 7.623, -6.593], [-0.006, 3.396, -6.631], [-0.026, 0.847, -6.592], [0.0, 0.003, -4.214], [0.0, 11.004, -4.214], [0.0, 6.781, -4.214], [0.0, 4.226, -4.214], [4.17, 0.003, -4.214], [4.17, 11.004, -4.214], [4.17, 6.781, -4.214], [4.17, 4.226, -4.214], [6.256, 10.169, -3.01], [6.256, 7.615, -3.01], [6.256, 3.392, -3.01], [6.256, 0.837, -3.01], [2.085, 10.169, -3.01], [2.085, 7.615, -3.01], [2.085, 3.392, -3.01], [2.085, 0.837, -3.01], [2.085, 0.003, -0.602], [2.085, 11.004, -0.602], [2.085, 6.781, -0.602], [2.085, 4.226, -0.602], [6.256, 0.003, -0.602], [6.256, 11.004, -0.602], [6.256, 6.781, -0.602], [6.256, 4.226, -0.602], [0.0, 10.169, 0.602], [0.0, 7.615, 0.602], [0.0, 3.392, 0.602], [0.0, 0.837, 0.602], [4.17, 10.169, 0.602], [4.17, 7.615, 0.602], [4.17, 3.392, 0.602], [4.17, 0.837, 0.602], [4.17, 0.003, 3.01], [4.17, 11.004, 3.01], [4.17, 6.781, 3.01], [4.17, 4.226, 3.01], [0.0, 0.003, 3.01], [0.0, 11.004, 3.01], [0.0, 6.781, 3.01], [0.0, 4.226, 3.01], [2.085, 10.169, 4.214], [2.085, 7.615, 4.214], [2.085, 3.392, 4.214], [2.085, 0.837, 4.214], [6.256, 10.169, 4.214], [6.256, 7.615, 4.214], [6.256, 3.392, 4.214], [6.256, 0.837, 4.214], [6.148, 0.017, 6.639], [6.217, 11.001, 6.604], [6.186, 6.863, 6.687], [6.18, 4.303, 6.564], [2.258, 0.017, 6.609], [2.155, 11.014, 6.6], [2.125, 6.892, 6.714], [2.153, 4.336, 6.543], [4.149, 3.223, 7.605], [8.344, 10.051, 7.517], [0.047, 1.049, 7.496], [0.009, 3.612, 7.589], [4.17, 10.085, 7.841], [8.309, 7.542, 7.877], [4.18, 0.788, 7.974], [4.177, 7.513, 8.172], [8.173, 0.768, 9.725], [4.055, 4.469, 9.959], [6.656, 12.714, 9.922], [8.316, 4.666, 9.975], [0.503, 10.175, 10.043], [4.39, 10.178, 10.373], [4.339, 7.867, 10.685], [8.148, 7.673, 10.643], [1.98, 0.748, 11.318], [6.091, 4.949, 11.247], [2.054, 5.12, 11.252], [3.995, 2.616, 11.383], [8.198, 2.761, 11.346], [2.365, 9.889, 11.304], [8.156, 11.838, 11.403], [4.688, 13.491, 11.455], [2.211, 7.439, 12.297], [6.123, 7.177, 12.429], [2.088, 12.135, 12.689], [6.1, 2.798, 12.699], [1.94, 2.994, 12.775], [6.262, 11.784, 13.143], [8.346, 7.351, 13.939], [6.261, 9.34, 13.893], [4.134, 7.371, 14.092], [6.201, 5.111, 14.07], [2.056, 5.28, 14.036], [2.079, 9.612, 13.95], [6.138, 0.681, 14.165], [2.018, 0.783, 14.178], [4.033, 12.01, 14.299], [8.188, 2.867, 14.224], [4.056, 2.934, 14.271], [0.128, 11.906, 14.28], [4.079, 0.688, 15.736], [4.146, 9.64, 15.502], [4.117, 5.179, 15.614], [8.274, 0.604, 15.668], [8.344, 9.583, 15.496], [8.309, 5.162, 15.56], [4.152, 2.953, 17.123], [4.056, 11.898, 17.058], [4.157, 7.405, 17.006], [8.32, 2.93, 17.042], [8.266, 11.866, 17.047], [8.322, 7.395, 16.972], [6.201, 0.627, 17.178], [6.235, 9.596, 17.044], [6.222, 5.136, 17.113], [2.004, 0.634, 17.233], [2.06, 9.664, 17.064], [2.036, 5.187, 17.136], [1.992, 11.932, 18.594], [2.059, 7.472, 18.556], [2.045, 2.901, 18.612], [6.151, 11.87, 18.471], [6.251, 7.358, 18.514], [6.277, 2.894, 18.618]]}}], "notes_on_the_results": {"notes": ["in cell 2 the two interfaces together are rich in the semiconductor's anions, as the search could choose among a face's endings and add atoms; a real contact with fewer to draw on could have another barrier", "at electron barriers under 0.18 eV the Fermi level is inside r²SCAN's own conduction band, whose electrons may hold the barrier up", "in 1 of its 2 cells the two crystals have mixed, so the interface isn't abrupt: the barrier there is that of the mixed layer found, and not of the contact's own crystal and face, and the interface energy includes the heat of that reaction, as far as this thin cell and short search let it go", "the search could add or remove atoms at the chemical potentials given, as if from a reservoir, and the interface energy includes what that gained; had the two crystals been their only source, with pure elements left over, the same cells would give 0.96 J/m², or less if those elements reacted in turn", "the calculated gap is 0.2 to 0.4 eV narrower than the measured one"]}, "run_times": ["structure search with the learned potential PET-MAD, 2 runs (187 to 193 atoms): 813 to 970 s each on 16 vCPUs (Intel Xeon).", "r²SCAN relaxation in our DFT code, 2 runs (187 to 193 atoms): 231 to 333 s each on 16 vCPUs (AMD EPYC, Intel Xeon).", "r²SCAN single point in our DFT code (193 atoms): 2,637 s on 16 vCPUs (Intel Xeon).", "r²SCAN single point in our DFT code (187 atoms): 215 s on 16 vCPUs (AMD EPYC)."]}